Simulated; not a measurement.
{"formula": "LiInP2Se6", "space_group": "C2", "property": "one free layer's structure and bands, and the energy to peel it off the crystal", "method": {"name": "r²SCAN+rVV10, with HSE06 for the gap that is marked so", "program": "dft", "known_error": "In our tests its exfoliation energies lay within the wide scatter of measurements for three crystals and 35% under the one measurement for a fourth, the gaps of 11 monolayers were on average a fifth narrower than tunnelling spectra give on a substrate (which itself narrows them), and the ionisation energies of three dichalcogenides were within 0.15 eV of the usual values on a substrate, so that with the narrow gaps their affinities came out 0.4 to 0.6 eV too large, while wide-gap BN's ionisation energy was 1.5 eV too small. Those tests were all without HSE06."}, "notes": ["The layer's values leave out spin–orbit coupling.", "The shortest contact between the crystal's layers is Se–Se.", "The layer was relaxed with about 14 Å of vacuum between its images, keeping its symmetry, and wasn't tested for distortions or unstable vibrations. Its cell is converged to about 0.3% by its stress, with any steps made between relaxations in fixed cells.", "The space group and the ground state are the bulk crystal's, as are the sizes of the errors in the later notes, though their warnings about the method hold for the layer too.", "The remaining notes are on the crystal's structure and ground state.", "The gap in r²SCAN+rVV10 is typically 20 to 30% too narrow, by our tests."], "caution": "Some of these results are doubtful; see the notes after them.", "structure": {"free_layer": {"layer_group_in_its_standard_setting": "p312", "cell": {"a": 6.413, "b": 6.413, "gamma": 120.0}, "columns": ["element", "x", "y", "height_Å"], "atoms": [["Li", 0.6667, 0.3333, 0.0], ["In", 0.3333, 0.6667, 0.0], ["P", 0.0, 0.0, -1.118], ["P", 0.0, 0.0, 1.118], ["Se", 0.3283, 0.0015, -1.735], ["Se", 0.6732, 0.6717, -1.735], ["Se", 0.9985, 0.3268, -1.735], ["Se", 0.3283, 0.3268, 1.735], ["Se", 0.6732, 0.0015, 1.735], ["Se", 0.9985, 0.6717, 1.735]], "relaxed_in": "r²SCAN+rVV10"}, "bulk_crystal": {"cell": {"a": 6.411, "b": 11.112, "c": 7.135, "beta": 106.91}, "sites": [["Li", "2a", 0, 0, 0], ["In", "2a", 0, 0.6656, 0], ["P", "4c", 0.053, 0.3325, 0.164], ["Se", "4c", 0.2447, 0.1682, 0.2545], ["Se", "4c", 0.2473, 0.496, 0.255], ["Se", "4c", 0.2534, 0.8338, 0.2529]], "relaxed_in": "r²SCAN+rVV10", "starting_structure": "a calculated one, made by putting other elements into a structure from the Materials Project or the Crystallography Open Database and relaxing it with the learned potential PET-OMat"}}, "values": {"exfoliation_energy_meV_per_Å2": 15.5, "exfoliation_energy_meV_per_atom": 55, "exfoliation_energy_from_a_better_stacking_meV_per_Å2": 15.9, "layer_band_gap_eV": 1.81, "layer_gap_is_direct": false, "layer_least_direct_gap_eV": 2.0, "layer_valence_top_at": "K", "layer_conduction_bottom_at": "Γ", "layer_band_gap_hse06_eV": 2.3, "layer_ionisation_energy_eV": 6.03, "layer_electron_affinity_eV": 4.22, "layer_magnetic_order": "none", "layer_thickness_between_outermost_nuclei_Å": 3.47, "layer_strain_when_freed_percent": 0.0, "layer_spacing_in_the_crystal_Å": 6.83, "shortest_contact_between_layers_Å": 3.95}, "ground_state": {"method": "r²SCAN+rVV10", "program": "dft", "energy_above_hull_meV_per_atom": 0, "magnetic_order": "none"}, "notes_on_the_results": {"notes": ["By an estimate from runs of rigid layers, the crystal would gain 0.5 meV/Å² by sliding its layers to another stacking.", "Where the edges lie is less sure than the gap, since other valleys may come close.", "In HSE06, by the DFT code, at the same positions and without spin–orbit coupling, the layer's gap is 2.30 eV, indirect by 0.22 eV. The crystal's gap in HSE06 is 2.03 eV."]}, "run_times": {"this_property": ["r²SCAN+rVV10 single point, 9 runs (10 atoms): from 9 s (4×4×4 k-mesh) to 21 s (16 k-points, cell with vacuum) on 4 vCPUs, summing to 2.0 min.", "r²SCAN+rVV10 relaxation in a fixed cell, 2 runs (10 atoms, 16 k-points, cell with vacuum): 14 s (5 steps) and 32 s (4 steps) on 4 vCPUs.", "r²SCAN+rVV10 single point with band energies, 2 runs (10 atoms, 16 k-points, cell with vacuum): 13 s (bands at 17 k-points) and 18 s (bands at 18 k-points) on 4 vCPUs (AMD EPYC).", "HSE06 single point with band energies (10 atoms, 32 k-points, bands at 3 k-points, cell with vacuum): 77 s on 32 vCPUs (Intel Xeon).", "HSE06 single point with band energies (10 atoms, 36 k-points, bands at 5 k-points): 31 s on 16 vCPUs (Intel Xeon).", "Together these used 63 vCPU-minutes."]}}